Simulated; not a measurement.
{"material": "amorphous Zr₅₃Hf₄₇ oxide", "family": "amorphous high-κ oxides", "design": {"base": "Zr", "second": "Hf", "second_percent": 47, "third": null, "third_percent": 0, "fourth": null, "fourth_percent": 0, "nitrogen": 0}, "nominal_atomic_percent": {"Hf": 15.67, "O": 66.67, "Zr": 17.67}, "method": "The learned potential PET-MAD-S 1.6 cooled 6 melts of about 102 atoms (starting temperature 4300 to 4500 K) at 95 to 99 K/ps, with its pressure corrected to DFT's, to 45% of their starting temperature, and then to 300 K in a few ps. r²SCAN+rVV10 then relaxed each glass's atoms and volume at 0 K. Springs kept the hot anions from pairing. So fast a quench leaves more disorder than a real glass has, and the composition may really crystallise or unmix. VASP then calculated the cells in r²SCAN+rVV10 at one k-point, without spin. A cell counts as relaxed if no force is over 0.15 eV/Å. A learned potential proposes how the ions follow a strain or a field, and directions in which it slides are pinned. That can leave one cell's modulus a fifth too high. The moduli are Voigt's averages, an upper bound. Neighbours are counted within 1.32 times the cation's usual distance to its three nearest anions, and their means are over the cations. The mean bond length averages each kind of bond's median. The formation energy is from the elements' crystals and molecules, whose runs had their own cutoff and k-meshes, with no correction. The electrons' responses are plain r²SCAN's. The spectrum is of independent electrons on a finer mesh, with the empty bands raised by HSE06's shift. Tauc's line is fitted where α is 30,000 to 200,000 per cm, and no gap is given where it ends well below the cells' lowest transitions. The index is at 633 nm, from ε∞ in a finite field, with that spectrum's dispersion.", "check_against_measurements": {"summary": "Against measurements on dense films and bulk glasses of oxides and oxynitrides, this method's mean error, and its root-mean-square error in a change, were: density 1% low and 5% (45 cases); Young's modulus 18% low and 21% (29 cases); index 1% high and 3% (34 cases); dielectric constant κ 3% low and 37% (76 cases); Tauc gap 13% low and 23% (31 cases, and 1 with no value). Over amorphous materials of all sorts, they were 1% high and 2% for 50 bond lengths, and 1% high and 13% for 53 coordination numbers. No formation energy or thermal conductivity was compared.", "properties": {"density": {"bar": "met", "least_change_taken_as_resolved": "12%"}, "Young's modulus": {"bar": "missed, with an error in a change of 21% (23% among films), against a bar of 11% and 64% for predicting no change", "least_change_taken_as_resolved": "26%"}, "refractive index": {"bar": "missed, with an error in a change of 4.1% among films, against a bar of 3.5% and 19% for predicting no change", "least_change_taken_as_resolved": "7%"}, "dielectric constant κ": {"bar": "missed, with an error in a change of 37% (45% among films), against a bar of 15% and 90% for predicting no change", "least_change_taken_as_resolved": "57%"}, "Tauc gap": {"bar": "missed, with an error in a change of 23%, against a bar of 9% and 39% for predicting no change", "least_change_taken_as_resolved": "26%"}, "mean bond length": {"bar": "missed, with an error in a change of 2.7% among films, against a bar of 2% and 22% for predicting no change", "least_change_taken_as_resolved": "4%"}, "mean coordination number": {"bar": "missed, with an error in a change of 13% (15% among films), against a bar of 10% and 69% for predicting no change", "least_change_taken_as_resolved": "17%"}}}, "known_limit": "In the comparison with measurements, five of nine films with much La or Zr had a calculated κ of 1.6 to 1.8 times the measured one, though two of LaLuO₃ had a third too little. So a rise in κ that comes from adding either may not be real.", "density_g_per_cm3": {"mean": 7.356, "standard_error": 0.067, "cells": 6}, "youngs_modulus_gpa": {"mean": 135.187, "standard_error": 5.441, "cells": 6}, "refractive_index": {"mean": 2.141, "standard_error": 0.013, "cells": 4}, "static_dielectric_constant": {"mean": 20.987, "standard_error": 0.838, "cells": 4}, "tauc_gap_ev": {"mean": 5.199, "standard_error": 0.094, "cells": 4}, "mean_coordination": {"mean": 6.456, "standard_error": 0.048, "cells": 6}, "mean_bond_length_angstrom": {"mean": 2.12, "standard_error": 0.003, "cells": 6}, "formation_energy_ev_per_atom": {"mean": -3.686, "standard_error": 0.005, "cells": 6}, "reuss_lower_bound_on_youngs_modulus_gpa": 119.402, "neighbours": {"Hf": {"O": {"number": 6.458, "median_distance_angstrom": 2.109}}, "O": {"Hf": {"number": 1.52, "median_distance_angstrom": 2.109}, "Zr": {"number": 1.708, "median_distance_angstrom": 2.13}}, "Zr": {"O": {"number": 6.454, "median_distance_angstrom": 2.13}}}, "spectrum": {"note": "Near and below the gap it includes the defect states that so fast a quench leaves.", "photon_energy_ev": [4.2, 4.7, 5.2, 5.7, 6.2, 6.7, 7.2, 7.7, 8.2], "epsilon_2": [0.0, 0.001, 0.071, 0.414, 1.543, 3.133, 4.543, 5.396, 5.786]}, "notes_on_the_results": {"remarks": ["HSE06's highest filled and lowest empty levels at Γ, which may be a defect's, lie 4.77, 4.90, 4.81, 5.14 eV apart in the cells. It puts the six levels on each side of the gap 1.12 eV further apart, on average, than r²SCAN does.", "Tauc's line is fitted to the cells' mean r²SCAN spectrum of independent electrons, raised by that much, where α is 30,000 to 200,000 cm⁻¹. α first reaches 10,000 cm⁻¹ at 5.30 eV and 100,000 cm⁻¹ at 6.00 eV.", "The cells' own indices are 2.154, 2.115, 2.125, 2.170, and those cells' mean density is 7.308 g/cm³."]}, "run_times": ["melt and quench on the learned potential PET-MAD-S 1.6 (with VASP's single points, to correct its pressure), 6 runs (102 atoms): 5,596 to 9,571 s each on 4 vCPUs (AMD EPYC).", "r²SCAN+rVV10 relaxation in VASP, 6 runs (102 atoms): 325 to 470 s each on 16 vCPUs (AMD EPYC, Intel Xeon).", "r²SCAN response to a field in VASP, 4 runs (102 atoms): 915 to 2,223 s each on 16 vCPUs (AMD EPYC, Intel Xeon).", "r²SCAN+rVV10 force constants in VASP, 4 runs (102 atoms): 499 to 1,053 s each on 16 vCPUs (AMD EPYC, Intel Xeon).", "r²SCAN+rVV10 elastic constants in VASP, 6 runs (102 atoms): 938 to 2,240 s each on 16 vCPUs (AMD EPYC, Intel Xeon).", "HSE06 levels in VASP, 4 runs (102 atoms): 191 to 366 s each on 16 vCPUs (AMD EPYC, Intel Xeon).", "r²SCAN optical spectrum in VASP, 4 runs (102 atoms): 619 to 1,322 s each on 16 vCPUs (AMD EPYC, Intel Xeon)."]}